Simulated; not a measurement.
{"material": "AlN with Mg on 8.33% of the cation sites and Ta on 4.17% of the cation sites, stress-free", "series": ["AlN with 4 Mg on cation sites and 2 X on cation sites, in a cell of 48 formula units, stress-free: the element X changes", "AlN with 2n Mg on cation sites and n Ta on cation sites, in a cell of 48 formula units, stress-free: the number n changes", "AlN with 4 X on cation sites and 2 Ta on cation sites, in a cell of 48 formula units, stress-free: the element X changes"], "method": "Plane-wave PAW DFT in our DFT code, with static nuclei, in a neutral periodic cell of 48 formula units, Al42Mg4Ta2N48. Structures were searched with the learned potential PET-MAD, which also proposed the steps, and relaxed on r²SCAN+rVV10's forces at the k-point (¼, ¼, ¼). Values in r²SCAN, PBEsol and LDA are each relaxed again in that functional, on its own lattice, and HSE06's are single points on the r²SCAN+rVV10 structures. Energies, gaps and charges are taken on four k-points that include Γ, after a search for lower electronic states, which also tries spin in the main method, and in the others if the gap is narrow. A gap is between the last filled and the first empty level there, a defect's included. The smooth cutoff is centred at 570 eV, or 510 eV in HSE06. The cell's size and c/a are free, and it keeps its hexagonal or cubic shape. The cations are in one fixed quasi-random arrangement. Coordinations are Hoppe's effective ones, with their weighted bond lengths. The layered structure is the wurtzite's own cell, relaxed with each column's mean buckling held at zero, so it needn't be a minimum. Rock salt and zinc blende have a quasi-random arrangement of their own. Two cells' levels are lined up by the mean electrostatic potential at their N atoms. There is no vibrational, surface or interface energy.", "known_errors": ["The checks against measurements give mean differences, for r²SCAN+rVV10 unless another method is named. Our marks were set beforehand. A value's is in brackets, and changes between compositions or stresses have to be within 50% of their size, with 80% going the right way.", "The lattice constant a, against AlScN and GaScN films: 0.8% off on 13 values (mark 1%); the changes are 31% off; 9 of 9 go the right way. This met our marks.", "The ratio c/a, against AlScN, AlBN, GaScN and ZnMgO films: 0.9% off on 20 values (mark 1.5%); the changes are 33% off; 12 of 12 go the right way. This met our marks.", "The HSE06 gap, against AlScN, AlBN, AlYN and ZnMgO films: 12% off on 13 values (mark 10%); the changes are 39% off; 7 of 8 go the right way. This missed our marks.", "The dopant's share past which rock salt is lower than wurtzite, against where it first appears in films: 33% off on 4 values (mark 25%). This missed our marks. It's 49% against 35 to 40% in AlScN, 37% against 58% in ZnMgO, and 19% against 30% in AlCrN.", "Other dopants weren't checked, nor the effects of vacancies or strain.", "VASP's r²SCAN+rVV10 differs by 1% on 7 energies (of 339 meV per formula unit on average).", "In undoped crystals, on 33 energies (of 350 meV per formula unit on average), the differences from the RPA are 3% for r²SCAN+rVV10, 5% for r²SCAN, 9% for PBEsol, 6% for LDA and 4% for HSE06.", "A doped cell's stress-free phases are searched twice, the second time harder. So a lower form may remain.", "Another quasi-random arrangement of the dopants changed 36 energies between phases by 5% on average, and 27 meV per formula unit at most."], "energy_over_the_wurtzite_phase_meV_per_formula_unit": {"layered hexagonal (held flat)": {"r²SCAN+rVV10": 164.2, "r²SCAN": 174.6, "PBEsol": 133.1, "LDA": 127.6, "HSE06": 163.1, "methods_agree_on_the_sign": "yes"}, "rock salt": {"r²SCAN+rVV10": 249.6, "r²SCAN": 292.1, "PBEsol": 164.2, "LDA": 147.9, "HSE06": 244.2, "methods_agree_on_the_sign": "yes"}, "zinc blende": {"r²SCAN+rVV10": 94.2, "r²SCAN": 94.3, "PBEsol": 87.7, "LDA": 89.7, "HSE06": 98.9, "methods_agree_on_the_sign": "yes"}}, "lowest_of_these": {"r²SCAN+rVV10": "wurtzite", "r²SCAN": "wurtzite", "PBEsol": "wurtzite", "LDA": "wurtzite", "HSE06": "wurtzite"}, "changes": {"from": "AlN, stress-free", "the layered hexagonal (held flat) phase's energy over the wurtzite phase's, in meV per formula unit": {"r²SCAN+rVV10": -53.2, "r²SCAN": -52.8, "PBEsol": -51.6, "LDA": -53.6, "HSE06": -52.8, "methods_agree_on_the_sign": "yes"}, "the rock salt phase's energy over the wurtzite phase's, in meV per formula unit": {"r²SCAN+rVV10": -51.3, "r²SCAN": -50.1, "PBEsol": -44.5, "LDA": -46.1, "HSE06": -46.2, "methods_agree_on_the_sign": "yes"}, "the zinc blende phase's energy over the wurtzite phase's, in meV per formula unit": {"r²SCAN+rVV10": 46.3, "r²SCAN": 46.0, "PBEsol": 43.2, "LDA": 44.6, "HSE06": 46.6, "methods_agree_on_the_sign": "yes"}, "the wurtzite phase's gap, in eV": {"r²SCAN+rVV10": -1.54, "r²SCAN": -1.53, "PBEsol": -1.19, "LDA": -1.52, "HSE06": -1.39, "methods_agree_on_the_sign": "yes"}, "the wurtzite phase's last filled and first empty levels, in eV": {"HSE06": [0.36, -1.03]}}, "phases": {"wurtzite": {"search": "PET-MAD relaxed 51 starts, of which 51 kept this phase, and r²SCAN+rVV10 refined 2.", "r²SCAN+rVV10": {"a_A": 3.141, "c_A": 4.999, "c_over_a": 1.591, "mean_u": 0.3831, "least_and_most_buckling_of_a_column_A": [0.5, 0.62], "volume_per_cation_site_A3": 21.36, "by_element": {"Al": {"coordination": 4.0, "bond_A": 1.892, "bader_charge_e": 2.5}, "Mg": {"coordination": 4.0, "bond_A": 2.038, "bader_charge_e": 1.7}, "Ta": {"coordination": 3.9, "bond_A": 1.936, "bader_charge_e": 2.51}, "N": {"coordination": 3.9, "bond_A": 1.903, "bader_charge_e": -2.43}}}, "r²SCAN": {"a_A": 3.145, "c_A": 5.007}, "PBEsol": {"a_A": 3.151, "c_A": 5.008}, "LDA": {"a_A": 3.126, "c_A": 4.966}, "gap_eV": {"r²SCAN+rVV10": 3.35, "r²SCAN": 3.37, "PBEsol": 2.92, "LDA": 2.9, "HSE06": 4.24}}, "layered hexagonal (held flat)": {"r²SCAN+rVV10": {"a_A": 3.327, "c_A": 4.168, "c_over_a": 1.253, "mean_u": 0.5, "least_and_most_buckling_of_a_column_A": [0.0, 0.0], "volume_per_cation_site_A3": 19.98, "by_element": {"Al": {"coordination": 4.6, "bond_A": 1.95, "bader_charge_e": 2.52}, "Mg": {"coordination": 4.9, "bond_A": 2.076, "bader_charge_e": 1.71}, "Ta": {"coordination": 4.7, "bond_A": 1.99, "bader_charge_e": 2.56}, "N": {"coordination": 4.6, "bond_A": 1.961, "bader_charge_e": -2.46}}}, "r²SCAN": {"a_A": 3.331, "c_A": 4.174}, "PBEsol": {"a_A": 3.339, "c_A": 4.174}, "LDA": {"a_A": 3.313, "c_A": 4.133}, "gap_eV": {"r²SCAN+rVV10": 2.09, "r²SCAN": 2.11, "PBEsol": 1.74, "LDA": 1.7, "HSE06": 2.92}, "last_filled_and_first_empty_levels'_shifts_from_the_wurtzite_phase_eV": {"HSE06": [0.97, -0.35]}}, "rock salt": {"search": "PET-MAD relaxed 51 starts, of which 51 kept this phase, and r²SCAN+rVV10 refined 2.", "r²SCAN+rVV10": {"a_A": 4.082, "volume_per_cation_site_A3": 17.0, "by_element": {"Al": {"coordination": 5.9, "bond_A": 2.027, "bader_charge_e": 2.54}, "Ta": {"coordination": 5.9, "bond_A": 2.061, "bader_charge_e": 2.67}, "Mg": {"coordination": 6.0, "bond_A": 2.114, "bader_charge_e": 1.71}, "N": {"coordination": 5.9, "bond_A": 2.035, "bader_charge_e": -2.48}}}, "r²SCAN": {"a_A": 4.087}, "PBEsol": {"a_A": 4.092}, "LDA": {"a_A": 4.057}, "gap_eV": {"r²SCAN+rVV10": 2.16, "r²SCAN": 2.18, "PBEsol": 1.73, "LDA": 1.68, "HSE06": 2.93}, "last_filled_and_first_empty_levels'_shifts_from_the_wurtzite_phase_eV": {"HSE06": [0.68, -0.63]}}, "zinc blende": {"search": "PET-MAD relaxed 51 starts, of which 51 kept this phase, and r²SCAN+rVV10 refined 2.", "r²SCAN+rVV10": {"a_A": 4.413, "volume_per_cation_site_A3": 21.48, "by_element": {"Al": {"coordination": 3.9, "bond_A": 1.893, "bader_charge_e": 2.49}, "Ta": {"coordination": 4.0, "bond_A": 1.939, "bader_charge_e": 2.49}, "Mg": {"coordination": 3.9, "bond_A": 2.039, "bader_charge_e": 1.69}, "N": {"coordination": 3.9, "bond_A": 1.903, "bader_charge_e": -2.42}}}, "r²SCAN": {"a_A": 4.418}, "PBEsol": {"a_A": 4.423}, "LDA": {"a_A": 4.388}, "gap_eV": {"r²SCAN+rVV10": 2.09, "r²SCAN": 2.13, "PBEsol": 1.63, "LDA": 1.62, "HSE06": 2.79}, "last_filled_and_first_empty_levels'_shifts_from_the_wurtzite_phase_eV": {"HSE06": [0.73, -0.72]}}}, "r²SCAN+rVV10_structure_of_the_wurtzite_phase": {"cell_A": [[9.424, 0.0, 0.0], [0.0, 10.882, 0.0], [0.0, 0.0, 9.998]], "fractional_positions": {"Al": "0.9999 0.0023 0.0005; 0.1660 0.2490 0.9999; 0.9997 0.1659 0.2499; 0.1624 0.4152 0.2518; 0.9995 0.0008 0.4993; 0.1654 0.2507 0.4975; 0.9994 0.1673 0.7490; 0.1609 0.4119 0.7525; 0.0008 0.4994 0.0007; 0.1614 0.7531 0.0042; 0.0075 0.6639 0.2517; 0.1660 0.9188 0.2518; 0.9979 0.4965 0.5021; 0.1621 0.7542 0.4931; 0.9948 0.6637 0.7503; 0.1639 0.9232 0.7529; 0.3324 0.0019 0.9991; 0.5002 0.2490 0.0009; 0.3317 0.1692 0.2507; 0.4980 0.4102 0.2533; 0.5010 0.2471 0.4984; 0.3339 0.1644 0.7496; 0.3331 0.4934 0.0070; 0.5013 0.7541 0.9977; 0.3271 0.6660 0.2557; 0.4989 0.9241 0.2525; 0.5000 0.7563 0.4969; 0.5017 0.9245 0.7519; 0.6678 0.0017 0.0001; 0.8331 0.2472 0.9997; 0.6683 0.1649 0.2500; 0.6691 0.0003 0.4999; 0.8334 0.2494 0.5007; 0.6659 0.1654 0.7485; 0.8338 0.4156 0.7487; 0.6654 0.4965 0.9938; 0.8373 0.7529 0.9942; 0.8362 0.9236 0.2518; 0.6704 0.4922 0.5067; 0.8390 0.7531 0.5027; 0.6743 0.6662 0.7518; 0.8346 0.9192 0.7503", "Mg": "0.3325 0.0025 0.4985; 0.5022 0.4102 0.7489; 0.3322 0.4954 0.4902; 0.8393 0.4105 0.2511", "Ta": "0.3312 0.6689 0.7450; 0.6672 0.6680 0.2463", "N": "0.0015 0.9994 0.1894; 0.1649 0.2499 0.1886; 0.9985 0.1648 0.4411; 0.1518 0.4118 0.4375; 0.9989 0.0009 0.6912; 0.1662 0.2487 0.6911; 0.0008 0.1661 0.9388; 0.1667 0.4160 0.9422; 0.0101 0.5072 0.1855; 0.1679 0.7517 0.1917; 0.9982 0.6650 0.4420; 0.1538 0.9136 0.4373; 0.0007 0.5001 0.6947; 0.1578 0.7538 0.6899; 0.0005 0.6677 0.9395; 0.1648 0.9159 0.9433; 0.3325 0.0008 0.1912; 0.5014 0.2467 0.1906; 0.3320 0.1790 0.4356; 0.5146 0.4113 0.4394; 0.3319 0.9963 0.7046; 0.4997 0.2354 0.6862; 0.3328 0.1673 0.9422; 0.4985 0.4161 0.9538; 0.3332 0.5004 0.1983; 0.4934 0.7526 0.1891; 0.3336 0.6798 0.4441; 0.5135 0.9136 0.4369; 0.3203 0.5041 0.6986; 0.5086 0.7528 0.6905; 0.3323 0.6673 0.9431; 0.5011 0.9168 0.9426; 0.6670 0.9968 0.1895; 0.8334 0.2361 0.1857; 0.6695 0.1636 0.4400; 0.8338 0.4153 0.4542; 0.6695 0.9981 0.6914; 0.8328 0.2487 0.6929; 0.6658 0.1656 0.9394; 0.8337 0.4160 0.9422; 0.6576 0.5037 0.1864; 0.8404 0.7530 0.1885; 0.6686 0.6658 0.4413; 0.8340 0.9157 0.4410; 0.6763 0.5075 0.6933; 0.8349 0.7526 0.6923; 0.6674 0.6688 0.9455; 0.8341 0.9176 0.9410"}}, "run_times": ["one phase's search with PET-MAD, and its r²SCAN+rVV10 relaxations in our DFT code, 6 runs (96 atoms): 111 to 269 s each on 8 vCPUs (AMD EPYC, Intel Xeon).", "one route's r²SCAN+rVV10 relaxations and elastic bands in our DFT code, with starts and steps from PET-MAD (96 atoms): 1,336 s on 8 vCPUs (Intel Xeon).", "r²SCAN+rVV10 single points in our DFT code, with a search for lower electronic states and Bader charges (96 atoms): 807 s on 8 vCPUs (AMD EPYC 9755).", "the phases, bands and saddle relaxed again in r²SCAN, in our DFT code, with steps from PET-MAD (96 atoms): 311 s on 8 vCPUs (Intel Xeon).", "r²SCAN single points in our DFT code, with a search for lower electronic states (96 atoms): 229 s on 8 vCPUs (Intel Xeon).", "the phases, bands and saddle relaxed again in PBEsol, in our DFT code, with steps from PET-MAD (96 atoms): 358 s on 8 vCPUs (Intel Xeon).", "PBEsol single points in our DFT code, with a search for lower electronic states (96 atoms): 68 s on 8 vCPUs (Intel Xeon).", "the phases, bands and saddle relaxed again in LDA, in our DFT code, with steps from PET-MAD (96 atoms): 525 s on 8 vCPUs (Intel Xeon).", "LDA single points in our DFT code, with a search for lower electronic states (96 atoms): 53 s on 8 vCPUs (AMD EPYC).", "HSE06 single points in our DFT code, with a search for lower electronic states (96 atoms): 966 s on 16 vCPUs (Intel Xeon)."]}